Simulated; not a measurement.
{"formula": "LaCu3Zn2", "space_group": "Cmcm", "property": "Bader charges", "method": {"name": "r²SCAN, with Bader's analysis of the density", "program": "our DFT code", "known_error": "In our tests on over 100 crystals, our DFT code's and VASP's mean charges of an element differed by 0.01 e in the median, and by about 0.3 e at most, in perchlorates, where our DFT code's match a calculation with all the electrons."}, "notes": ["Sites are numbered by element in the order of the structure's list, and are given only where an element's atoms differ by 0.05 e or more.", "A Bader charge is not an oxidation state: in a salt it's usually smaller, and in an alloy it also counts how the atoms share the space.", "Our own script averages the atoms' charges, and gives any maximum of the density on a bond between two like atoms of a non-metal or metalloid to those atoms.", "Electrons between the atoms, as in an electride, count as an atom's unless the density has a maximum there."], "caution": "The crystal's structure or ground state is in some doubt; see the notes after the results.", "structure": {"cell": {"a": 9.732, "b": 8.201, "c": 5.062}, "sites": [["La", "4c", 0, 0.1908, 0.25], ["Cu", "4c", 0, 0.5688, 0.25], ["Cu", "8g", 0.1836, 0.7702, 0.25], ["Zn", "8e", 0.283, 0, 0]], "relaxed_in": "r²SCAN", "starting_structure": "a calculated one from the Alexandria database"}, "values": {"mean_charges_e": {"La": 1.48, "Cu": -0.45, "Zn": -0.07}, "charges_of_unlike_sites_e": {"Cu1": -0.39, "Cu2": -0.48}, "mean_basin_volumes_Å3": {"La": 23.0, "Cu": 16.1, "Zn": 14.8}}, "ground_state": {"method": "r²SCAN", "program": "our DFT code", "energy_above_hull_meV_per_atom": 14, "magnetic_order": "none"}, "notes_on_the_results": {"notes": ["The remaining notes are on the crystal's structure and ground state.", "Another structure of this formula, one built by analogy with a form of LaCu₃Al₂, in space group Cmmm, lies 14 meV per atom below the crystal."]}, "run_times": {"this_property": ["Our DFT code, r²SCAN single point with Bader charges (12 atoms, 448 k-points): 17 s on 16 vCPUs (AMD EPYC)."]}}